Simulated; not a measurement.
{"formula": "LiTaO3", "space_group": "R-3", "property": "effective masses", "method": {"name": "r²SCAN without spin–orbit coupling or phonons, as the bare bands' conductivity masses, averaged over each edge's carriers at 300 K", "program": "The DFT code and BoltzTraP2 26.3.1"}, "notes": ["A carrier's mass is the harmonic mean over directions.", "The distance to the next band is the least at one k-point, among the states within 0.1 eV of the edge.", "Coordinates of k are in the reciprocal axes of the conventional cell.", "The remaining notes are on the crystal's structure and ground state.", "In a wide-gap oxide of Ti, V, Nb, Ta, Mo or W, the gap in r²SCAN is typically 0 to 15% below the measured edge of absorption, by our tests."], "caution": "Some of these results are doubtful; see the notes after them.", "values": {"electron_mass_mₑ": 4.1, "electron_masses_by_direction_mₑ": {"in the ab plane": 3.1, "along c": 11}, "electron_density_of_states_mass_mₑ": 15, "effective_density_of_conduction_states_at_300_K_per_cm3": 1.5e+21, "conduction_bottom_at": "near k = (0.23, 0.3, 0.35)", "distance_to_the_next_conduction_band_eV": 0.01, "hole_mass_mₑ": 2.4, "hole_masses_by_direction_mₑ": {"in the ab plane": 1.9, "along c": 4.5}, "hole_density_of_states_mass_mₑ": 8.1, "effective_density_of_valence_states_at_300_K_per_cm3": 5.8e+20, "valence_top_at": "near k = (0.5, −0.49, 0.42)", "distance_to_the_next_valence_band_eV": 0.08}, "structure": {"cell": {"a": 5.213, "c": 14.243}, "sites": [["Li", "6c", 0, 0, 0.1414], ["Ta", "6c", 0, 0, 0.3522], ["O", "18f", 0.0162, 0.3794, 0.9226]], "relaxed_in": "r²SCAN", "starting_structure": "a calculated one from the Open Quantum Materials Database"}, "ground_state": {"method": "r²SCAN", "program": "dft", "energy_above_hull_meV_per_atom": 53, "magnetic_order": "none"}, "notes_on_the_results": {"notes": ["The remaining notes are on the crystal's structure and ground state.", "The crystal lies 53 meV per atom above another structure of this formula, a measured one (COD 2101846) in space group R3c."], "on_the_method": {"known_error": "We have no test on bands as narrow as its electrons', whose masses depend strongly on the functional, and whose real carriers often hop as small polarons, while in our tests the holes' masses of nine semiconductors were 13% off HSE06's."}}, "run_times": {"this_property": ["r²SCAN single point with band energies, 2 runs (10 atoms, 98 k-points): 5 s (bands at 2 k-points) and 9 s (bands at 78 k-points) on 4 vCPUs (AMD EPYC).", "r²SCAN single point with band energies, 4 runs (10 atoms, 98 k-points): from 6 s (bands at 265 k-points) to 9 s (bands at 320 k-points) on 16 vCPUs (AMD EPYC), summing to 29 s.", "BoltzTraP2, band interpolation and Boltzmann transport (10 atoms, 8 bands, 582 irreducible k-points): 12 s on 4 vCPUs (Intel Xeon).", "Together these used 9.5 vCPU-minutes."]}}